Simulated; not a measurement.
{"formula": "NaCaPuCl6", "space_group": "P-31c", "property": "Bader charges", "method": {"name": "r²SCAN+U (U = 1 eV on Pu), with Bader's analysis of the density", "program": "our DFT code", "known_error": "In our tests on over 100 crystals, our DFT code's and VASP's mean charges of an element differed by 0.01 e in the median, and by about 0.3 e at most, in perchlorates, where our DFT code's match a calculation with all the electrons."}, "notes": ["A Bader charge is not an oxidation state: in a salt it's usually smaller, and in an alloy it also counts how the atoms share the space.", "Our own script averages the atoms' charges, and gives any maximum of the density on a bond between two like atoms of a non-metal or metalloid to those atoms.", "The values leave out spin–orbit coupling.", "The remaining notes are on the crystal's structure and ground state.", "With spin–orbit coupling a gap in r²SCAN+U is usually too narrow, so it needn't be nearer the real one than the gap without.", "r²SCAN+U can choose the wrong magnetic order, or give one to a crystal that really has none."], "caution": "The crystal's structure or ground state is in some doubt; see the notes after the results.", "values": {"mean_charges_e": {"Na": 0.9, "Ca": 1.6, "Pu": 2.07, "Cl": -0.76}, "mean_basin_volumes_Å3": {"Na": 10.2, "Ca": 13.2, "Pu": 20.5, "Cl": 35.5}}, "structure": {"cell": {"a": 7.044, "c": 12.087}, "sites": [["Na", "2b", 0, 0, 0], ["Ca", "2c", "1/3", "2/3", 0.25], ["Pu", "2d", "2/3", "1/3", 0.25], ["Cl", "12i", -0.0002, 0.3452, 0.628]], "relaxed_in": "r²SCAN+U (U = 1 eV on Pu)", "starting_structure": "a calculated one from the Alexandria database"}, "ground_state": {"method": "r²SCAN+U", "program": "our DFT code", "energy_above_hull_meV_per_atom": 22, "magnetic_order": "ferromagnetic", "kind_of_order_is_decided_in_this_method": false}, "notes_on_the_results": {"notes": ["The remaining notes are on the crystal's structure and ground state.", "The ground state's moments on plutonium are the spins alone, without the orbital moments that spin–orbit coupling brings. The real moments on plutonium, and their order, may be quite different, or they may vanish.", "The magnetic order is undecided, since the lowest states are too close to rank with confidence. The spins lie 7.0 Å or more apart and hardly couple, so they would be paramagnetic at all but the lowest temperatures.", "An order of the f orbitals strains the crystal by up to 0.5%, which is averaged out in the structure that is given."]}, "run_times": {"this_property": ["Our DFT code, r²SCAN+U single point with Bader charges (18 atoms, 75 k-points, spin-polarised): 1.8 min on 16 vCPUs (Intel Xeon)."]}}